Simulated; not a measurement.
{"formula": "MgTaPd4", "space_group": "C2/m", "property": "orbital make-up of the electronic states", "method": {"name": "r²SCAN, with Löwdin's projections of the states", "program": "our DFT code", "known_error": "In our tests on 61 crystals, our DFT code and VASP agreed within 0.05 eV on a centre and 1 point on a share nine times in ten, but another choice of orbitals often changes a share by 10 to 60% of itself, and typically moves a centre by 0.1 eV, or by 0.3 for an early metal's d and 0.7 for a metal's p."}, "notes": ["Our DFT code projects the states on free atoms' orbitals, made orthogonal by Löwdin's method, and our own script averages over energy, so counts and shares are approximate.", "A shell's centre is the mean energy of the middle 80% of its filled states, over all its element's atoms, and its marks are the means around their 10% and 90% points. Its count includes its share of the bonds, so a formally empty shell has one too.", "Energies are from the Fermi level, and states are counted down to −12 eV, or −17 for Ta 5d. A shell may have gaps between its marks, so its centre is a mean and needn't be a level. Weight in a distant band can pull a mark far out, and the centre too.", "Densities of states are of both spins, and are converged to about 5%, except beside narrow peaks and in dips. Those at the Fermi level are averaged over about 0.1 eV, so beside a steep edge they take in its tail.", "The rest of the states lies in shells that aren't named, such as most elements' outer s, or in no orbital, as between the atoms. Most metals' empty p shells aren't projected on, so their neighbours' counts and shares take in part of that weight.", "These states are calculated without spin–orbit coupling, which would split Ta 5d."], "values": {"filled_shells": {"Ta 5d": {"electrons_per_atom": 3.8, "centre_eV": -2.81, "lower_mark_eV": -5.1, "upper_mark_eV": -0.3}, "Pd 4d": {"electrons_per_atom": 9.4, "centre_eV": -3.1, "lower_mark_eV": -4.9, "upper_mark_eV": -1.3}}, "states_at_the_fermi_level_per_eV_per_atom": 0.48, "mean_states_per_eV_per_atom_in_ranges_from_the_fermi_level": {"−1.5 to 0 eV": 0.87, "−0.3 to 0 eV": 0.53, "0 to 0.3 eV": 0.46, "0 to 1.5 eV": 0.43}, "shares_at_the_fermi_level_percent": {"Ta 5d": 38, "Pd 4d": 35, "the rest": 27}, "states_at_the_fermi_level_per_eV_per_atom_of_its_element": {"Ta 5d": 1.09, "Pd 4d": 0.25}}, "structure": {"cell": {"a": 9.381, "b": 2.871, "c": 7.567, "beta": 113.85}, "sites": [["Mg", "2a", 0, 0, 0], ["Ta", "2c", 0, 0, 0.5], ["Pd", "4i", 0.3336, 0, 0.6654], ["Pd", "4i", 0.3378, 0, 0.1695]], "relaxed_in": "r²SCAN", "starting_structure": "a calculated one from the Alexandria database"}, "ground_state": {"method": "r²SCAN", "program": "our DFT code", "energy_above_hull_meV_per_atom": 87, "magnetic_order": "none"}, "notes_on_the_results": {"notes": ["Within 1.5 eV of the Fermi level the density of states, per eV and atom and averaged over about 0.1 eV, is highest (1.58) at −1.40 eV. Within 1.5 eV of the Fermi level it is lowest (0.35) at +1.30 eV."]}, "run_times": {"this_property": ["Our DFT code, r²SCAN single point with density of states (6 atoms, 13×13×13 k-mesh, 25×25×25 k-mesh for the density of states): 2.2 min on 16 vCPUs (Intel Xeon)."]}}